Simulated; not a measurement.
{"formula": "Rb2NaPu3O12", "space_group": "R-3m", "property": "effective masses", "method": {"name": "r²SCAN without spin–orbit coupling or phonons, as the bare bands' conductivity masses, averaged over each edge's carriers at 300 K", "program": "The DFT code and BoltzTraP2 26.3.1"}, "notes": ["A carrier's mass is the harmonic mean over directions.", "The distance to the next band is the least at one k-point, among the states within 0.1 eV of the edge.", "The masses are averaged over magnetic domains.", "A density-of-states mass is that of one band with both spins which would hold as many carriers.", "The moments are held in their order, which a real crystal may have lost at 300 K. Another order, even of nearly the same energy, can halve or double a heavy mass.", "Values are capped at 50 mₑ. A heavier mass is only rough, and the interpolation's noise can make it far too light.", "In reality an actinide's 5f bands are much changed by spin–orbit coupling and by correlation, which are left out, so the figures for any edge that is made of them are only a rough guide.", "The remaining notes are on the crystal's structure and ground state.", "A partly filled 5f shell has several states in r²SCAN, and a calculation can end in one that is up to 0.1 eV per atom above the lowest, with another gap and another ranking of the magnetic orders.", "r²SCAN puts the filled 5f levels of plutonium too high and the empty ones too low, so the real gap may be much wider than r²SCAN's, as it was by 1.5 to 2 eV in our tests of three dioxides.", "With spin–orbit coupling a gap in r²SCAN is usually too narrow, so it needn't be nearer the real one than the gap without.", "r²SCAN can choose the wrong magnetic order, or give one to a crystal that really has none."], "caution": "Some of these results are doubtful; see the notes after them.", "structure": {"cell": {"a": 7.973, "c": 17.288}, "sites": [["Rb", "6c", 0, 0, 0.3823], ["Na", "3a", 0, 0, 0], ["Pu", "9d", 0.5, 0, 0.5], ["O", "18h", 0.1281, 0.8719, 0.1765], ["O", "18h", 0.1529, 0.8471, 0.9369]], "relaxed_in": "r²SCAN", "starting_structure": "a calculated one from the Alexandria database"}, "values": {"electron_mass_mₑ": 2.1, "electron_masses_by_direction_mₑ": {"in the ab plane": 1.4, "along c": "over 50"}, "electron_density_of_states_mass_mₑ": 3.4, "effective_density_of_conduction_states_at_300_K_per_cm3": 1.6e+20, "conduction_bottom_at": "Γ", "distance_to_the_next_conduction_band_of_its_spin_eV": 0.21, "distance_to_the_conduction_bottom_of_the_other_spin_eV": 0.03, "hole_mass_mₑ": 9.5, "hole_masses_by_direction_mₑ": {"in the ab plane": 7.8, "along c": 17}, "hole_density_of_states_mass_mₑ": 7.8, "effective_density_of_valence_states_at_300_K_per_cm3": 5.5e+20, "valence_top_at": "Γ", "distance_to_the_next_valence_band_of_its_spin_eV": 0.13, "distance_to_the_valence_top_of_the_other_spin_eV": 0.09}, "ground_state": {"method": "r²SCAN", "program": "dft", "energy_above_hull_meV_per_atom": 58, "magnetic_order": "ferrimagnetic", "kind_of_order_is_decided_in_this_method": false}, "notes_on_the_results": {"notes": ["Electrons, whose edge lies at Γ: 1.39 mₑ in the ab plane and 83000 along c, with a harmonic mean of 2.08. Their density-of-states mass, that of one band with both spins which would hold as many carriers as all their valleys do, is 3.44 mₑ. At the edge's own wavevector, the next band of its spin lies 0.31 eV higher. Among the states within 0.1 eV of the edge, that vertical distance falls to about 0.21 eV. The other spin's edge lies about 0.03 eV higher.", "The gap of these bands, 1.16 eV, is well under HSE06's, 2.48, so their edges may be other states than the real ones, or have other shapes.", "The remaining notes are on the crystal's structure and ground state.", "The ground state's moments on plutonium are the spins alone, without the orbital moments that spin–orbit coupling brings. The real moments on plutonium, and their order, may be quite different, or they may vanish.", "The magnetic order is undecided, since the lowest states are too close to rank with confidence."], "on_the_method": {"known_error": "We have no test on magnets or on bands as narrow as its holes', whose masses depend strongly on the functional, and whose real carriers often hop as small polarons."}}, "run_times": {"this_property": ["r²SCAN single point with band energies, 5 runs (18 atoms, 196 k-points, spin-polarised): from 29 s (bands at 1 k-point) to 2.5 min (bands at 287 k-points) on 16 vCPUs, summing to 6.9 min.", "BoltzTraP2, band interpolation and Boltzmann transport (18 atoms, 13 bands, 329 irreducible k-points): 7 s on 4 vCPUs (Intel Xeon).", "Together these used 1.9 vCPU-hours."]}}